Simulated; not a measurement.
{"formula": "WO3", "space_group": "Pbcn", "property": "point defect", "of": {"defect": "Ta on W's site"}, "method": {"name": "HSE06 supercell at one k-point, with the atoms held where r²SCAN left them after a search in PBEsol, and corrected for its size", "program": "VASP 6.6.1, with our DFT code for the band gap and the permittivities, and pydefect 0.10.1 for the correction", "known_error": "Only two deep acceptors' levels were checked, which were 0.06 and 0.13 eV deeper than measured."}, "notes": ["Charges from +3 to −1 were calculated, in a supercell of 64 atoms whose images lie 10.5 Å apart. There, at one mean-value k-point, away from Γ, VASP relaxed 16 defect structures with PBEsol, and then, with r²SCAN, the best at each charge that the defect held. A relaxation stops, often at its first step in the second functional, once it is predicted to gain under 4 meV more in the first or 8 meV in the second, and that gain is counted. One that runs out of steps may have up to 50 meV left. The size correction (after Kumagai and Oba) uses a static permittivity of 11 to over 200 by axis.", "Where Ta has a partly filled d or f shell, its levels are less sure, since its structures and spins are r²SCAN's, and a hybrid too can misplace such a shell.", "Only the nearest neighbours are listed, so longer bonds may be left out.", "In such a compound of W, HSE06's gap may be too wide as well as too narrow, and the levels' depths err with it.", "The remaining notes are on the crystal's structure and ground state.", "A measured crystal that otherwise matches it is reported with a distortion to a lower symmetry, which the calculated one lacks.", "The gap in r²SCAN is typically 20 to 30% too narrow, by our tests."], "caution": "Some of these results are doubtful; see the notes after them.", "structure": {"cell": {"a": 7.338, "b": 7.769, "c": 7.58}, "sites": [["W", "8d", 0.2482, 0.2181, 0.0279], ["O", "8d", 0.0004, 0.2206, 0.9655], ["O", "8d", 0.2144, 0.2424, 0.2594], ["O", "8d", 0.2181, 0.4948, 0.0122]], "relaxed_in": "r²SCAN", "starting_structure": "a calculated one from the Materials Project"}, "values": {"host_band_gap_eV": 2.88, "stable_charges": null, "transition_levels": [{"charges": "+2/-1", "above_valence_band_eV": null, "below_conduction_band_eV": null}]}, "ground_state": {"method": "r²SCAN", "program": "our DFT code", "energy_above_hull_meV_per_atom": 0, "magnetic_order": "none"}, "notes_on_the_results": {"notes": ["VASP then ran HSE06 on five of the defect's structures and on the perfect cell, with the atoms held. Those are the states that were stable in r²SCAN or might become so, and the hybrid hasn't tested any other charge. The valence-band top is the perfect cell's highest level, moved by r²SCAN's step from its k-point to the true top, and the gap of 2.9 eV is HSE06's by our DFT code. These values leave out spin–orbit coupling, which narrows the ground state's gap by 0.07 eV.", "The study in r²SCAN has these doubts. The closed shell at a charge of +1 came out unstable beside a stable open one, from whose structure it wasn't started. So a lower form or spin of it may have been missed, and its energy and levels aren't settled. The hybrid ran only on its structures, so a level beside a charge of +1 isn't settled here either.", "As the Fermi level rises through the gap, the defect's charge seems to go from +2 to −1. (+2/−1) isn't settled, and came out 1.15 eV above the valence-band top and 1.73 eV below the conduction-band bottom. It takes more than one electron at once (negative U), and there the charge +1 lies 0.59 eV higher and 0 lies 0.56 eV higher.", "Counting from the valence-band top, the study from r²SCAN's energies, in the same gap, has (+2/−1) at 1.02 eV. Not all of that study's levels are settled.", "At a charge of −1, it has 6 O at 1.84 to 2.19 Å, where W had 6 O at 1.76 to 2.16 Å. At a charge of +2, with one unpaired electron and 92% of the atoms' spin on two O, it has 6 O at 1.84 to 2.17 Å, where W had 5 O at 1.76 to 2.08 Å, and lies 0.5 Å off the site, and one O atom has moved 1.4 Å off its site.", "At a charge of +2, HSE06 leaves a force of 0.8 eV/Å, net of any in the perfect cell, on an atom, so that state might gain up to some tenths of an eV by relaxing."]}, "run_times": {"this_property": ["Our DFT code, HSE06 single point (32 atoms, 3×3×3 k-mesh): 70 s on 16 vCPUs (AMD EPYC).", "Our DFT code, r²SCAN single point with band energies (32 atoms, 54 k-points, bands at 4 k-points): 9 s on 16 vCPUs (AMD EPYC).", "Our DFT code, r²SCAN DFPT Γ-point phonons, permittivity and Born charges with their ground state (32 atoms, 36 k-points, further k-points of its own for the field's response): 3.5 min on 16 vCPUs (AMD EPYC).", "Our DFT code, r²SCAN DFPT Γ-point phonons with their ground state (32 atoms, 128 k-points): 3.9 min on 16 vCPUs (AMD EPYC).", "pydefect, finite-size charge corrections, 29 runs: 2 to 4 s each on 4 vCPUs, summing to 87 s.", "Its runs, timed or not, include those on the perfect crystal, and the semilocal search for the defect's structures."]}}